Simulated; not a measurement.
{"formula": "ZrPt2In7", "space_group": "I4/mmm", "property": "relaxed structure and formation energy", "method": {"name": "r²SCAN", "program": "dft", "known_error": "On alloys and other crystals with few anions or none in our tests, it missed measured formation enthalpies by 0.05 eV per atom and volumes by 1.5% on average. Its competing phases and elements may have used any of our builds. Put on one zero, their energies agreed within 0.13 meV per atom in nine of ten, but about one magnetic run in fifty ended in another state."}, "notes": ["A learned potential took the relaxation's first steps, and DFT finished it. No distortion of lower symmetry was looked for, except any that an order of spins or orbitals brings, so the crystal may be unstable against one.", "The values with spin–orbit coupling rest on a further run, with no atom moved. All the others leave it out.", "The hull is built from a list of measured and predicted phases of these elements, in the same method. Most of those were relaxed by a learned potential and then loosely by DFT, which in a few left the potential's cell as it was.", "In our tests the cohesive energies of 22 transition metals missed by 0.4 eV per atom on average, and a compound carries its elements' errors in proportion.", "The states at the Fermi level are averaged over about 0.1 eV.", "A label such as In1 counts that element's sites, in the structure's order.", "The formation energy is relative to ω-Zr (lower in r²SCAN than its usual form), fcc Pt and tetragonal In.", "Our list of phases has no other structure of this formula, so none was compared."], "structure": {"cell": {"a": 4.545, "c": 21.33}, "sites": [["Zr", "2a", 0, 0, 0], ["Pt", "4e", 0, 0, 0.1728], ["In", "2b", 0, 0, 0.5], ["In", "4d", 0, 0.5, 0.25], ["In", "8g", 0, 0.5, 0.1029]], "relaxed_in": "r²SCAN", "before_relaxation": {"source": "a calculated one, made by putting other elements into a structure from the Materials Project or the Crystallography Open Database and relaxing it with the learned potential PET-OMat", "space_group": "I4/mmm", "cell": {"a": 4.601, "c": 21.33}, "sites": [["Zr", "2a", 0, 0, 0], ["Pt", "4e", 0, 0, 0.1723], ["In", "2b", 0, 0, 0.5], ["In", "4d", 0, 0.5, 0.25], ["In", "8g", 0, 0.5, 0.1016]]}}, "values": {"formation_energy_eV_per_atom": -0.481, "energy_above_hull_meV_per_atom": 18, "cohesive_energy_eV_per_atom": 3.87, "band_gap_eV": 0.0, "states_at_fermi_level_per_eV_per_atom": 0.29, "unenhanced_sommerfeld_coefficient_mJ_per_K2_per_mol_of_atoms": 0.68, "density_g_per_cm3": 9.69, "volume_Å3_per_atom": 22.03, "magnetic_order": "none", "formation_energy_with_spin_orbit_eV_per_atom": -0.473, "band_gap_with_spin_orbit_eV": 0.0, "states_at_fermi_level_with_spin_orbit_per_eV_per_atom": 0.29, "dimensions_of_bonding": 3, "is_polar": false, "nearest_neighbours_Å": {"Pt–In": 2.72, "In–In": 3.14, "Zr–In": 3.16}, "neighbours": {"Zr": "12 In (8 at 3.16 and 4 at 3.21 Å)", "Pt": "8 In (4 at 2.72 and 4 at 2.81 Å) [cube]", "In1": "8 In at 3.16 Å and 4 Zr at 3.21 Å [cuboctahedron]", "In2": "4 Pt at 2.81 Å and 6 In (2 at 3.14 and 4 at 3.21 Å)", "In3": "2 Pt at 2.72 Å (113° apart), 7 In (1 at 3.14, 2 at 3.16 and 4 at 3.21 Å) and 2 Zr at 3.16 Å"}, "shortest_distances_of_other_pairs_Å": {"Zr–Pt": 3.69}, "lowest_mixture_of_other_formulas": [{"formula": "PtIn2", "space_group": "Fm-3m", "share_of_atoms": 0.6, "formation_energy_eV_per_atom": -0.608, "structure_is_from": "the Materials Project"}, {"formula": "ZrIn3", "space_group": "I4/mmm", "share_of_atoms": 0.4, "formation_energy_eV_per_atom": -0.335, "structure_is_from": "the Materials Project"}], "energy_above_that_mixture_meV_per_atom": 18}, "notes_on_the_results": {"notes": ["No lower state came from starting with parallel or opposed spins."]}, "run_times": {"relaxation_and_ground_state": ["The learned potential PET-MAD, first guess at the structure, which DFT may not use (10 atoms): 12 s on 4 vCPUs (Intel Xeon).", "r²SCAN single point, 8 runs: from 9 s (10 atoms, 144 k-points, light settings) to 32 s (20 atoms, 72 k-points, spin-polarised, light settings) on 4 vCPUs (AMD EPYC), summing to 2.1 min.", "r²SCAN single point, 2 runs (20 atoms, spin-polarised, light settings): 18 s (72 k-points) and 21 s (100 k-points) on 16 vCPUs (AMD EPYC).", "r²SCAN relaxation, 2 runs (10 atoms): 8 s (243 k-points, 4 steps) and 14 s (512 k-points, 5 steps) on 16 vCPUs (AMD EPYC).", "r²SCAN single point with band energies (10 atoms, 243 k-points, bands at 127 k-points): 15 s on 16 vCPUs (AMD EPYC).", "r²SCAN single point with density of states (10 atoms, 147 k-points, 1,176-point k-mesh for the density of states): 11 s on 16 vCPUs (AMD EPYC).", "r²SCAN+SOC single point with density of states (10 atoms, 147 k-points, 1,176-point k-mesh for the density of states): 30 s on 16 vCPUs (AMD EPYC).", "Together these used 40 vCPU-minutes."]}}